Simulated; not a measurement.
{"formula": "SrPt4Sb6", "space_group": "C2/c", "property": "electric field gradients and quadrupole couplings", "method": {"name": "r²SCAN", "program": "dft", "known_error": "These runs use's own PAW data, which differ from the ground state's."}, "notes": ["The gradients are for atoms at rest. Vzz is the tensor's principal value of largest size. A coupling is the size of eQVzz/h, for the isotope's tabulated quadrupole moment Q (Stone, IAEA, INDC(NDS)-0833, 2021). A site's number counts its element's sites in the structure's order.", "Spin–orbit coupling is left out, which can move the gradients at and beside Pt and Sb. In our tests it moved some heavy elements' by next to nothing, and Bi's in Bi₂Se₃ by over half.", "The remaining notes are on the crystal's structure and ground state.", "The ground state's band edges weren't searched for again with spin–orbit coupling, so its gap with that may be too wide. The ground state's two gaps alone don't show whether spin–orbit coupling has inverted the bands."], "caution": "Some of these results are doubtful; see the notes after them.", "structure": {"cell": {"a": 9.281, "b": 8.968, "c": 12.986, "beta": 91.42}, "sites": [["Sr", "4e", 0, 0.0883, 0.25], ["Pt", "4a", 0, 0, 0], ["Pt", "4b", 0, 0.5, 0], ["Pt", "8f", 0.2174, 0.213, 0.7506], ["Sb", "8f", 0.1226, 0.2455, 0.9402], ["Sb", "8f", 0.124, 0.4828, 0.6881], ["Sb", "8f", 0.2473, 0.3794, 0.439]], "relaxed_in": "r²SCAN", "starting_structure": "a guess, made by putting other elements into another crystal's structure, and relaxing or resizing it with learned potentials"}, "values": {"sites": {"Sr": {"Vzz_1e21_V_per_m2": -3.26, "asymmetry": 0.39, "isotope": "87Sr", "quadrupole_coupling_size_MHz": 24.0, "highest_NQR_line_MHz": 3.96}, "Pt1": {"Vzz_1e21_V_per_m2": null}, "Pt2": {"Vzz_1e21_V_per_m2": null}, "Pt3": {"Vzz_1e21_V_per_m2": null}, "Sb1": {"Vzz_1e21_V_per_m2": 13.4, "asymmetry": 0.54, "Vzz_axis": "at 90° to its shortest bond (to Pt)", "isotope": "121Sb", "quadrupole_coupling_size_MHz": 176, "highest_NQR_line_MHz": 50.4}, "Sb2": {"Vzz_1e21_V_per_m2": 13.8, "asymmetry": 0.48, "Vzz_axis": "at 86° to its shortest bond (to Pt)", "isotope": "121Sb", "quadrupole_coupling_size_MHz": 182, "highest_NQR_line_MHz": 52.3}, "Sb3": {"Vzz_1e21_V_per_m2": 11.4, "asymmetry": 0.1, "Vzz_axis": "at 89° to its shortest bond (to Pt)", "isotope": "121Sb", "quadrupole_coupling_size_MHz": 149, "highest_NQR_line_MHz": 44.7}}}, "ground_state": {"method": "r²SCAN", "program": "dft", "energy_above_hull_meV_per_atom": 0, "magnetic_order": "none"}, "notes_on_the_results": {"notes": ["In 10²¹ V/m², Vzz comes out as +40.7 (asymmetry 0.43) at Pt1, −9.76 (asymmetry 0.22) at Pt2 and +39.0 (asymmetry 0.16) at Pt3. That isn't given as a value, since it's what is left of large parts that cancel, on which our codes have disagreed.", "By Löwdin's projections in the DFT code, Sb1's p orbital along the axis of Vzz holds 1.00 electrons, and the two across it 1.19 each on average; Sb2's p orbital along the axis of Vzz holds 1.00 electrons, and the two across it 1.18 each on average; Sb3's p orbital along the axis of Vzz holds 1.01 electrons, and the two across it 1.17 each on average. These counts move charge from anions to cations, so they compare only between sites with like neighbours, and to about 0.03 electron. In our tests an imbalance of under 0.2 electron followed the gradient poorly.", "At Sr, a coarser mesh of k-points may change the gradient by up to a quarter, or by 0.04 × 10²¹ V/m² where it is small.", "The remaining notes are on the crystal's structure and ground state.", "The ground state's bands, in r²SCAN, touch or overlap only slightly, and that functional can close a real gap."]}, "run_times": {"this_property": ["r²SCAN single point with electric field gradients (22 atoms, 384 k-points): 85 s on 16 vCPUs (Intel Xeon).", "r²SCAN single point with electric field gradients on a coarser k-mesh as a check (22 atoms, 192 k-points): 76 s on 16 vCPUs (Intel Xeon).", "r²SCAN single point (22 atoms, 72 k-points): 44 s on 16 vCPUs (Intel Xeon).", "Together these used 55 vCPU-minutes."]}}